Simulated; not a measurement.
{"formula": "La2FeSnO6", "space_group": "R-3", "property": "relaxed structure and formation energy", "method": {"name": "r²SCAN+U (U = 2.5 eV on Fe)", "program": "dft", "known_error": "On oxides and halides with a U in our tests, it missed measured formation enthalpies by 0.03 eV per atom and volumes by 1% on average. Its competing phases and elements may have used any of our builds. Put on one zero, their energies agreed within 0.13 meV per atom in nine of ten, but about one magnetic run in fifty ended in another state."}, "notes": ["A learned potential took the relaxation's first steps, and DFT finished it. No distortion of lower symmetry was looked for, except any that an order of spins or orbitals brings, so the crystal may be unstable against one.", "The values with spin–orbit coupling rest on a further run, with no atom moved and the spins started along c. All the others leave it out.", "The hull is built from a list of measured and predicted phases of these elements, in the same method. Most of those were relaxed by a learned potential and then loosely by DFT, which in a few left the potential's cell as it was.", "The energies of the metals with a U, and of O₂, F₂ and Cl₂, each have a shift that is fitted to measured formation enthalpies.", "Through its 9 O, La shares faces with 1 Fe and 1 Sn, edges with 6 La, 3 Fe and 3 Sn, and corners with 6 La. Through its 6 O, Fe shares faces with 2 La, edges with 6 La, and corners with 6 Sn. Through its 6 O, Sn shares faces with 2 La, edges with 6 La, and corners with 6 Fe.", "Our list of phases has no other structure of this formula, so none was compared.", "Its gap is called direct or indirect in the zone of the magnetic cell, which is twice as large as the crystal's primitive cell and folds its bands.", "In our tests on oxides, the gap in r²SCAN with a U missed measured ones by 0.5 eV on average, and was about as often too wide as too narrow.", "r²SCAN+U can choose the wrong magnetic order, or give one to a crystal that really has none."], "caution": "Some of these results are doubtful; see the notes after them.", "values": {"formation_energy_eV_per_atom": -2.813, "energy_above_hull_meV_per_atom": 49, "band_gap_eV": 2.53, "gap_is_direct": false, "least_direct_gap_eV": 2.63, "density_g_per_cm3": 6.91, "volume_Å3_per_atom": 13.18, "magnetic_order": "antiferromagnetic", "kind_of_order_is_decided_in_this_method": true, "net_moment_μB_per_formula_unit": 0.0, "formation_energy_with_spin_orbit_eV_per_atom": -2.811, "band_gap_with_spin_orbit_eV": 2.53, "dimensions_of_bonding": 3, "is_polar": false, "nearest_neighbours_Å": {"Sn–O": 2.05, "Fe–O": 2.12, "La–O": 2.38}, "neighbours": {"La": "9 O (3 at 2.38, 3 at 2.82 and 3 at 2.90 Å) [3 more O at 3.43 Å]", "Fe": "6 O at 2.12 Å [FeO₆ octahedron, angles 85 to 95°]", "Sn": "6 O at 2.05 Å [SnO₆ octahedron]", "O": "1 Sn at 2.05 Å, 1 Fe at 2.12 Å and 3 La (1 at 2.38, 1 at 2.82 and 1 at 2.90 Å)"}, "shortest_distances_of_other_pairs_Å": {"La–Fe": 3.36, "La–Sn": 3.39}, "lowest_mixture_of_other_formulas": [{"formula": "La2Sn2O7", "space_group": "Fd-3m", "share_of_atoms": 0.55, "formation_energy_eV_per_atom": -2.907, "structure_is_from": "the Materials Project"}, {"formula": "LaFeO3", "space_group": "Pnma", "share_of_atoms": 0.333, "formation_energy_eV_per_atom": -2.848, "structure_is_from": "the Materials Project"}, {"formula": "La2O3", "space_group": "P-3m1", "share_of_atoms": 0.083, "formation_energy_eV_per_atom": -3.771, "structure_is_from": "the Materials Project"}, {"formula": "Fe", "share_of_atoms": 0.033}], "energy_above_that_mixture_meV_per_atom": 49}, "structure": {"cell": {"a": 5.811, "c": 13.518}, "sites": [["La", "6c", 0, 0, 0.2489], ["Fe", "3a", 0, 0, 0], ["Sn", "3b", 0, 0, 0.5], ["O", "18f", 0.0113, 0.4146, 0.2514]], "relaxed_in": "r²SCAN+U (U = 2.5 eV on Fe)", "before_relaxation": {"source": "a calculated one from the Alexandria database", "space_group": "R-3", "cell": {"a": 5.856, "c": 13.689}, "sites": [["La", "6c", 0, 0, 0.2498], ["Fe", "3a", 0, 0, 0], ["Sn", "3b", 0, 0, 0.5], ["O", "18f", 0.011, 0.4097, 0.2516]]}}, "notes_on_the_results": {"notes": ["The formation energy is relative to double hcp La, Fe's fitted energy, grey Sn and O₂'s fitted energy.", "The lowest calculated mixture of competing phases rests on the fitted energy of Fe, with which that metal's compounds are usually off by 0.1 eV for each of its atoms, and seldom by over 0.3. Alloys and other metal-rich compounds of Fe are left out in r²SCAN+U, and one of them might lower the mixture.", "Occupations of the d shells' natural orbitals, out of 1 for each spin, with U = 2.5 eV on Fe: Fe, majority 1.00 × 2, 0.99 × 3 and minority 0.96, 0.11 × 2, 0.04 × 2.", "The electrons with a U may settle in several states, and this is the lowest that a search found in this cell."]}, "run_times": {"relaxation_and_ground_state": ["The learned potential PET-OMat, first guess at the structure, which DFT may not use (10 atoms): 15 s on 4 vCPUs (AMD EPYC).", "r²SCAN+U single point, 2 runs (10 atoms, 4×4×4 k-mesh, spin-polarised): 11 to 13 s each on 4 vCPUs (AMD EPYC).", "r²SCAN+U search for the lowest filling of the orbitals, 2 runs (spin-polarised, light settings): 15 s (20 atoms, 12 k-points) and 17 s (10 atoms, 3×3×3 k-mesh) on 4 vCPUs (AMD EPYC).", "r²SCAN+U relaxation (10 atoms, 4×4×4 k-mesh, spin-polarised, 6 steps): 16 s on 4 vCPUs (AMD EPYC).", "r²SCAN+U single point, 6 runs: from 6 s (10 atoms, 4×4×4 k-mesh, light settings) to 15 s (20 atoms, 24 k-points, spin-polarised, light settings) on 4 vCPUs (AMD EPYC), summing to 59 s.", "r²SCAN+U single point, 5 runs (spin-polarised): from 7 s (20 atoms, 32 k-points, light settings) to 47 s (20 atoms, 162 k-points) on 16 vCPUs (AMD EPYC), summing to 90 s.", "r²SCAN+U single point with band energies, 3 runs (20 atoms, spin-polarised): from 12 s (24 k-points, bands at 13 k-points) to 52 s (162 k-points, bands at 146 k-points) on 16 vCPUs (AMD EPYC), summing to 93 s.", "r²SCAN+U+SOC single point with band energies (20 atoms, 24 k-points, bands at 13 k-points): 58 s on 16 vCPUs (AMD EPYC).", "Together these used 74 vCPU-minutes."]}}